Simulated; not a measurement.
{"formula": "CsRbAu2O2", "space_group": "Amm2", "property": "spin–orbit splittings at the band edges", "method": {"name": "r²SCAN with spin–orbit coupling", "program": "dft", "known_error": "In our tests on 11 semiconductors with no atom heavier than tellurium, r²SCAN's split-off energies were typically 5% under the measured ones (in Carrier and Wei, arXiv:cond-mat/0403409), while its gaps are usually too narrow, and its spin splittings have had only one test against measurement (Sakano et al., arXiv:1205.3005)."}, "notes": ["The bands, and so the gap, were made self-consistent with spin–orbit coupling, with no atom moved.", "Coordinates of k are in the reciprocal axes of the conventional cell.", "The remaining notes are on the crystal's structure and ground state.", "In our tests on compounds of Rh, Ir, Pd, Pt or Au with oxygen or a halogen, the gap in r²SCAN+rVV10 was typically 30 to 50% narrower than HSE06's, which may itself be too wide."], "caution": "The crystal's structure or ground state is in some doubt; see the notes after the results.", "values": {"r²SCAN_gap_without_the_coupling_eV": 1.69, "r²SCAN_gap_with_the_coupling_eV": 1.64, "valence_top_at": "Γ", "conduction_bottom_at": "near k = (0, 0.4, 0)", "valence_spin_splitting_meV": 0, "valence_spin_splitting_coefficient_α_eV_Å": 0.15, "conduction_spin_splitting_meV": 26}, "structure": {"cell": {"a": 5.777, "b": 5.691, "c": 10.234}, "sites": [["Cs", "2a", 0, 0, 0], ["Rb", "2b", 0.5, 0, 0.3756], ["Au", "4c", 0.2509, 0, 0.6865], ["O", "2a", 0, 0, 0.5489], ["O", "2b", 0.5, 0, 0.8253]], "relaxed_in": "r²SCAN+rVV10", "starting_structure": "a calculated one from the Open Quantum Materials Database"}, "ground_state": {"method": "r²SCAN+rVV10", "program": "dft", "energy_above_hull_meV_per_atom": 72, "magnetic_order": "none"}, "notes_on_the_results": {"notes": ["Without the coupling, neither edge is a threefold level that lies clear of the other bands, so no split-off energy is given.", "Spins at the valence edge: the band's two branches lie within 1 meV of each other. Near Γ they part by 2αk, with a linear coefficient α of 0.15 eV Å along [1 0 0] and next to nothing across it. The spins keep mostly to one axis, along [0 1 0]. Their component along it makes up 98% of their squared length, with each direction of k weighted by its splitting squared. Rashba's pattern makes up 63% of the spins' squared length, with the same weights.", "Spins at the conduction edge: the band's two branches lie 26 meV apart, with their spins along [1 0 0]. The edge is a valley away from the k-points at which time reversal makes them meet, so it has no linear coefficient. Of such points the band comes nearest to the edge at the zone-boundary point k = (0, 0.5, 0.5), 113 meV higher, near which its branches part by 2αk, with α of 0.11 eV Å roughly along [0 2 −3], 0.05 along [1 0 0], and next to nothing at right angles to both.", "The remaining notes are on the crystal's structure and ground state.", "The crystal's relaxation moved far from the starting structure."]}, "run_times": {"this_property": ["r²SCAN single point, 2 runs (6 atoms): 8 s (240 k-points) and 11 s (72 k-points) on 4 vCPUs.", "r²SCAN single point with band energies, 2 runs (6 atoms, 72 k-points): 10 s (bands at 76 k-points) and 17 s (bands at 19 k-points) on 4 vCPUs.", "r²SCAN+SOC single point with band energies (6 atoms, 72 k-points, with a search for the band edges over many further k-points): 30 s on 16 vCPUs (Intel Xeon).", "Together these used 11 vCPU-minutes."]}}